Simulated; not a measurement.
{"formula": "Li2TiOS2", "space_group": "P2_1/c", "property": "refractive index and optical absorption", "method": {"name": "r²SCAN by independent particles, moved to HSE06's gap, without excitons, local fields, phonons or spin–orbit coupling", "program": "dft", "known_error": "In our tests on 54 crystals with direct gaps over 1.2 eV, it missed the refractive index measured below the gap by 3% on average, while Abbe numbers were about a quarter too high, and absorption near the edge was often only half the measured."}, "notes": ["The onsets share the error of HSE06's gap. In our tests on 25 oxides of early transition metals to which it gave 2 to 4 eV, HSE06 missed the measured gap, mostly an edge of absorption, by 0.4 eV on average, and was usually too wide.", "Coordinates of k are in the reciprocal axes of the conventional cell.", "The remaining notes are on the crystal's structure and ground state.", "The gap in r²SCAN is typically 20 to 30% too narrow, by our tests."], "structure": {"cell": {"a": 6.434, "b": 12.456, "c": 5.539, "beta": 113.94}, "sites": [["Li", "4e", 0.0891, 0.1391, 0.0499], ["Li", "4e", 0.2911, 0.5563, 0.1759], ["Ti", "4e", 0.484, 0.1811, 0.6379], ["O", "4e", 0.4639, 0.6947, 0.1659], ["S", "4e", 0.1204, 0.1439, 0.5459], ["S", "4e", 0.2927, 0.5483, 0.6341]], "relaxed_in": "r²SCAN", "starting_structure": "a calculated one from the Materials Project"}, "values": {"refractive_index_at_long_wavelengths": 2.23, "electronic_permittivity": 4.98, "refractive_index_at_589_nm": 2.36, "refractive_index_at_589_nm_by_polarisation": {"along c": 2.18, "along b": 2.33, "perpendicular to the bc plane": 2.56}, "birefringence_at_long_wavelengths": 0.292, "birefringence_at_589_nm": 0.381, "abbe_number": 12, "onset_of_direct_absorption_at_1_per_μm_eV": 3.47, "onset_above_band_gap_eV": 0.14, "onset_of_direct_absorption_at_10_per_μm_eV": 3.62, "direct_absorption_at_589_nm_per_μm": 0, "efficiency_of_an_ideal_solar_cell_0.5_μm_thick_by_direct_absorption_percent": 1.3}, "ground_state": {"method": "r²SCAN", "program": "dft", "energy_above_hull_meV_per_atom": 61, "magnetic_order": "none"}, "notes_on_the_results": {"notes": ["Every transition is moved up by 0.79 eV, which makes the least direct gap 3.44 eV, as in HSE06. The band gap in HSE06 is 3.33 eV, and without phonons nothing is absorbed between the two.", "The transition across r²SCAN's least direct gap, at the zone-boundary point k = (0.5, 0, 0), is weak: its Kane energy 2|p|²/m is 0.40 eV, as a mean over polarisations. The first transition at that point whose mean Kane energy is 1 eV or more lies 0.67 eV higher.", "Some polarisation reaches 1 per μm at 3.44 eV, and at 3.62 eV all of them do, a spread of 0.18 eV. The first polarisation lies nearly perpendicular to the bc plane and the last at 3° from c, 90° apart.", "Up to 10 eV, the mean ε₂, smoothed by 0.1 eV, has peaks of 6.0 at 4.6 eV, 3.7 at 7.5 eV, 4.9 at 8.4 eV and 5.4 at 9.7 eV."]}, "run_times": {"this_property": ["HSE06 single point with band energies (24 atoms, 24 k-points, bands at 8 k-points): 37 s on 16 vCPUs (Intel Xeon).", "r²SCAN single point with independent-particle optics (24 atoms, 48 k-points, 174 bands, k·p interpolation between the k-points): 3.5 min on 4 vCPUs (Intel Xeon).", "r²SCAN single point with independent-particle optics (24 atoms, 48 k-points, 1 k-point for the optics, 61 empty bands): 74 s on 4 vCPUs (Intel Xeon).", "Together these used 29 vCPU-minutes."]}}